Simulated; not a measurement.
{"formula": "C5H6ClN3O2", "space_group": "P-1", "property": "spin–orbit splittings at the band edges", "method": {"name": "r²SCAN with spin–orbit coupling", "program": "dft", "known_error": "In our tests on 11 semiconductors with no atom heavier than tellurium, r²SCAN's split-off energies were typically 5% under the measured ones (in Carrier and Wei, arXiv:cond-mat/0403409), while its gaps are usually too narrow, and its spin splittings have had only one test against measurement (Sakano et al., arXiv:1205.3005)."}, "notes": ["The bands, and so the gap, were made self-consistent with spin–orbit coupling, with no atom moved.", "The crystal has an inversion, which with time reversal keeps every level twofold, so no band's spins are split.", "Coordinates of k are in the reciprocal axes of the conventional cell.", "The remaining notes are on the crystal's structure and ground state.", "In a crystal of molecules, the gap in r²SCAN+rVV10 was typically 35 to 45% narrower than by G₀W₀ in our tests."], "values": {"r²SCAN_gap_without_the_coupling_eV": 2.4, "r²SCAN_gap_with_the_coupling_eV": 2.4, "valence_top_at": "zone-boundary point k = (0.5, 0.5, 0)", "conduction_bottom_at": "zone-boundary point k = (0.5, 0.5, 0)", "valence_spin_splitting_meV": 0, "valence_spin_splitting_coefficient_α_eV_Å": 0, "conduction_spin_splitting_meV": 0, "conduction_spin_splitting_coefficient_α_eV_Å": 0}, "structure": {"cell": {"a": 6.64, "b": 6.938, "c": 8.413, "alpha": 66.74, "beta": 81.18, "gamma": 70.45}, "sites": [["C", "2i", 0.2337, 0.2567, 0.1894], ["C", "2i", 0.239, 0.7311, 0.09], ["C", "2i", 0.2449, 0.5702, 0.2695], ["C", "2i", 0.2492, 0.2565, 0.4841], ["C", "2i", 0.2612, 0.4128, 0.5432], ["H", "2i", 0.0835, 0.7813, 0.0331], ["H", "2i", 0.1036, 0.1836, 0.2267], ["H", "2i", 0.21, 0.3813, 0.0597], ["H", "2i", 0.2683, 0.8756, 0.0909], ["H", "2i", 0.3603, 0.6635, 0.0069], ["H", "2i", 0.385, 0.1287, 0.192], ["O", "2i", 0.2672, 0.5442, 0.7507], ["O", "2i", 0.2968, 0.1975, 0.8279], ["N", "2i", 0.2382, 0.3591, 0.3093], ["N", "2i", 0.2571, 0.6055, 0.4094], ["N", "2i", 0.2759, 0.3839, 0.7161], ["Cl", "2i", 0.2431, 0.9957, 0.5814]], "relaxed_in": "r²SCAN+rVV10", "starting_structure": "a measured one from the Crystallography Open Database"}, "ground_state": {"method": "r²SCAN+rVV10", "program": "dft", "energy_above_hull_meV_per_atom": 444, "magnetic_order": "none"}, "notes_on_the_results": {"notes": ["Without the coupling, neither edge is a threefold level that lies clear of the other bands, so no split-off energy is given.", "The remaining notes are on the crystal's structure and ground state.", "Its volume ends 6% smaller than in the measured structure from which it began. The calculation leaves out thermal and zero-point expansion."]}, "run_times": {"this_property": ["r²SCAN single point, 2 runs (34 atoms): 4 s (36 k-points) and 20 s (120 k-points) on 16 vCPUs (AMD EPYC).", "r²SCAN single point with band energies, 3 runs (34 atoms, 36 k-points): from 6 s (bands at 39 k-points) to 14 s (bands at 117 k-points) on 16 vCPUs, summing to 27 s.", "r²SCAN+SOC single point with band energies (34 atoms, 36 k-points, with a search for the band edges): 6.1 min on 16 vCPUs (AMD EPYC).", "Together these used 1.9 vCPU-hours."]}}